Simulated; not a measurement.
{"material": "amorphous SiO₂/largely crystalline HfO₂ with an oxide layer of 50% Po and 50% Ti", "family": "dipole layers between amorphous silica and largely crystalline hafnia", "design": {"dopant": "Po", "codopant": "Ti", "share": 50}, "added_cations_1e14_per_cm2": {"Po": 3.63, "Ti": 3.63}, "method": "Learned potentials made this structure. NEP89 quenched the two films, and PET-MAD relaxed them, and then, with every mass set to 25 u, melted the middle of the stack at 5000 K, held it at 3200 K for 4.5 ps, cooled it to 1400 K in 9 ps and then to 100 K, and relaxed it. r²SCAN at 500 eV (PAW, Γ point, dipole correction) then relaxed it for up to 12 steps, towards 0.12 eV/Å. Atoms tagged 0 stayed where the potentials put them, and those tagged 2 moved as one body. The undoped stacks' and crystalline oxides' values were calculated beforehand in the DFT code, with the same PAW files. A threshold shift is the vacuum step of a blank, which is the same stack with a layer of HfO₂, less this stack's.", "check_against_measurements": "This method missed its check: for six elements, differences between mean shifts were 0.32 V off, where 0.25 was allowed and predicting no change gives 0.44. That supports a large change's direction, and not its size. The other quantities are unchecked. No measured shift was compared for Po. Measured with Ti alone, in other stacks: about +0.25 V for 1 nm of its oxide (Maeng et al., Applied Physics Letters 96, 082905, 2010).", "limits": "There is no silicon channel, gate metal or fixed charge, and the layer was put at the interface by hand. The potentials have no explicit long-range electrostatics. PET-MAD's energies favour large dipoles more than r²SCAN's do, so it probably exaggerates differences between layers. The slab's free faces can set its gap. The melt's height is fixed by an assumed volume for each oxide, which the added thickness mostly repeats.", "note": "This is one small glass. Its step scatters from glass to glass by 0.6 to 1.2 V, depending on the layer, so only the mean of many is a prediction. A state's shares are as the DFT code divides it among the atoms, and another division would give other shares.", "zero_of_the_shifts": "The blank only adds HfO₂ to HfO₂, which should shift nothing, yet its vacuum step lies 0.26 ± 0.05 V from that of the stack with no layer, for an unknown cause. So the zero of these shifts is unsure by about that much, and those from the blank were mostly more negative than the measured ones.", "threshold_shift_of_all_cells_V": {"mean": -0.823, "standard_error": 0.069, "cells": 125, "mean_from_the_stack_with_no_layer": -0.55}, "r2SCAN": {"vacuum_step_hafnia_less_silica_eV": -1.878, "slab_gap_eV": 3.289, "highest_filled_state_shares": {"O": 0.82, "Si": 0.02, "Hf": 0.02, "Po": 0.13, "Ti": 0.01}, "lowest_empty_state_shares": {"O": 0.23, "Si": 0.0, "Hf": 0.05, "Po": 0.04, "Ti": 0.67}, "threshold_shift_V": -0.507, "largest_force_left_eV_per_angstrom": 0.093, "dopants": {"Po": {"effective_coordination_number": 4.26, "oxygen_bond_angstrom": 2.148, "share_of_its_oxygens_on_Si": 0.28, "share_of_its_oxygens_on_Hf": 0.67}, "Ti": {"effective_coordination_number": 4.2, "oxygen_bond_angstrom": 1.846, "share_of_its_oxygens_on_Si": 0.18, "share_of_its_oxygens_on_Hf": 0.71}}, "Si_O_Si_bridges": 43, "oxygens_on_one_Si": 10, "O_O_bonds": 0}, "structure_from_the_learned_potentials": {"cell_angstrom": [10.5, 10.5, 29.0], "elements": "O Si Si Si O O O Si O O O Si Si O Si O Si Si Si O Si O O Si O O O Si Si O O O O O Si O O Si O O Si O O O O Si O O Si O O O O Si O Si O O O Si Si O O Si O O O O O O O O Hf O O Hf O O O O Hf O O Hf Hf O Hf O O O Hf O Hf O O O O O Hf O Hf O O O Hf O O Hf O O Hf Hf O O Hf O O O O Hf Hf O O O O Hf O Hf O O Hf O O O Hf O O O Hf O Hf O O Hf Po Po O O O Ti O O Po O Po O Ti Ti O Ti O O O O O O O O", "tags": "111000111110010001101110010110011100010110000011001010110000011100100001212122111212211222111112212121112212111121222211221111222212112222221121111111111111111111111111", "positions_angstrom": [[3.177, 3.807, 12.111], [3.258, 4.901, 10.882], [6.409, 7.374, 9.035], [1.159, 3.825, 5.811], [6.919, 7.622, 5.827], [6.469, 1.469, 6.048], [10.239, 4.15, 9.76], [7.546, 2.968, 11.906], [9.594, 8.836, 20.105], [7.083, 2.572, 10.376], [4.745, 9.699, 17.259], [8.874, 3.632, 6.136], [10.361, 4.846, 8.312], [3.991, 10.084, 11.197], [3.841, 4.795, 5.615], [1.033, 4.197, 7.398], [7.846, 0.888, 6.726], [7.037, 1.073, 9.718], [4.662, 9.874, 9.745], [4.77, 3.497, 5.216], [8.031, 6.118, 11.431], [7.671, 0.092, 10.84], [0.315, 4.403, 12.468], [8.081, 8.376, 6.711], [1.217, 0.791, 8.048], [4.009, 6.251, 11.4], [1.856, 8.238, 7.229], [2.454, 9.884, 11.663], [0.574, 10.421, 9.267], [8.982, 2.022, 6.43], [10.392, 9.069, 8.68], [7.788, 4.574, 11.934], [5.46, 8.467, 9.762], [7.797, 7.237, 12.578], [2.26, 1.358, 6.945], [3.602, 4.779, 7.214], [3.718, 9.927, 8.438], [6.26, 1.704, 14.499], [2.317, 4.683, 5.022], [10.077, 0.771, 10.21], [0.243, 5.089, 11.01], [7.567, 8.204, 8.27], [1.594, 2.268, 5.796], [10.159, 4.002, 5.185], [4.715, 6.122, 5.293], [6.066, 3.047, 6.099], [1.765, 5.448, 10.545], [5.503, 0.719, 9.506], [0.318, 7.854, 7.704], [0.245, 6.421, 8.478], [1.683, 9.861, 10.267], [8.157, 9.908, 6.169], [1.848, 0.508, 12.654], [4.162, 3.597, 8.156], [8.873, 2.037, 12.16], [3.409, 7.172, 12.621], [7.372, 3.883, 5.575], [3.384, 2.216, 7.757], [7.768, 0.681, 8.311], [3.17, 9.232, 7.062], [5.41, 7.195, 6.303], [4.0, 4.122, 9.675], [7.078, 6.385, 10.127], [9.091, 0.557, 11.495], [5.585, 6.609, 7.818], [2.811, 0.039, 6.169], [2.352, 8.383, 12.291], [9.612, 7.793, 6.583], [8.996, 4.578, 7.459], [4.389, 8.449, 6.371], [5.712, 3.369, 7.671], [2.736, 9.821, 14.828], [4.246, 10.485, 23.549], [2.687, 1.954, 15.241], [5.718, 10.486, 22.164], [5.977, 8.496, 18.237], [2.953, 8.743, 23.921], [8.238, 6.984, 21.97], [9.906, 10.37, 18.14], [7.062, 8.725, 20.202], [0.552, 1.776, 18.571], [8.241, 3.485, 21.971], [8.156, 9.056, 15.097], [4.246, 3.486, 23.552], [6.83, 5.238, 22.455], [7.135, 3.762, 18.42], [8.513, 7.027, 19.906], [5.713, 6.987, 22.162], [0.147, 1.735, 23.972], [0.146, 8.737, 23.974], [5.381, 3.387, 19.422], [1.873, 3.182, 17.827], [8.437, 3.357, 19.93], [6.824, 1.951, 20.275], [1.75, 5.36, 20.283], [2.992, 10.487, 21.963], [5.394, 8.734, 23.977], [1.965, 8.772, 20.184], [9.498, 3.485, 23.552], [10.253, 6.673, 18.956], [1.579, 5.24, 22.45], [0.623, 7.992, 16.887], [0.298, 2.36, 14.319], [4.516, 8.122, 19.498], [1.583, 1.738, 22.448], [0.462, 6.989, 22.159], [2.685, 6.224, 18.084], [6.833, 1.736, 22.457], [9.663, 2.01, 16.897], [4.238, 2.025, 18.576], [3.745, 2.868, 16.672], [8.374, 10.371, 19.717], [5.718, 3.487, 22.165], [7.686, 5.231, 20.418], [1.582, 8.738, 22.447], [0.467, 10.488, 22.158], [0.144, 5.237, 23.974], [5.391, 5.237, 23.978], [7.432, 6.889, 18.24], [0.938, 5.064, 18.306], [9.496, 6.986, 23.551], [8.244, 10.48, 21.971], [3.329, 4.636, 15.639], [7.731, 1.377, 15.203], [10.337, 7.615, 13.983], [8.799, 0.032, 16.273], [2.99, 3.488, 21.968], [9.501, 10.484, 23.551], [8.204, 5.238, 23.925], [8.207, 1.738, 23.926], [1.266, 8.354, 15.131], [2.95, 5.242, 23.921], [7.571, 4.977, 15.963], [4.761, 5.093, 20.197], [6.831, 8.736, 22.455], [2.986, 6.996, 21.965], [0.465, 3.488, 22.159], [2.954, 1.739, 23.92], [4.243, 6.988, 23.55], [5.394, 1.736, 23.977], [0.568, 8.737, 18.68], [3.056, 7.476, 15.708], [8.204, 8.736, 23.928], [3.445, 6.499, 20.017], [9.367, 3.461, 15.471], [4.69, 9.204, 15.071], [0.13, 4.778, 16.368], [4.889, 4.446, 17.608], [4.642, 7.791, 13.422], [8.846, 8.436, 13.514], [9.46, 9.903, 12.55], [0.227, 10.233, 15.298], [3.255, 0.057, 19.62], [2.356, 6.232, 13.482], [1.979, 4.222, 13.727], [5.499, 0.333, 14.042], [1.467, 0.911, 14.42], [6.666, 5.356, 17.33], [5.381, 2.456, 15.615], [3.777, 6.124, 16.598], [10.179, 3.74, 19.08], [1.836, 0.012, 18.138], [6.538, 2.598, 13.142], [9.626, 6.264, 11.065], [1.797, 1.468, 20.241], [9.472, 1.561, 19.965], [5.446, 6.904, 16.857], [7.465, 10.026, 17.888]]}, "structure_after_r2SCAN": {"cell_angstrom": [10.5, 10.5, 29.0], "elements": "O Si Si Si O O O Si O O O Si Si O Si O Si Si Si O Si O O Si O O O Si Si O O O O O Si O O Si O O Si O O O O Si O O Si O O O O Si O Si O O O Si Si O O Si O O O O O O O O Hf O O Hf O O O O Hf O O Hf Hf O Hf O O O Hf O Hf O O O O O Hf O Hf O O O Hf O O Hf O O Hf Hf O O Hf O O O O Hf Hf O O O O Hf O Hf O O Hf O O O Hf O O O Hf O Hf O O Hf Po Po O O O Ti O O Po O Po O Ti Ti O Ti O O O O O O O O", "tags": "111000111110010001101110010110011100010110000011001010110000011100100001212122111212211222111112212121112212111121222211221111222212112222221121111111111111111111111111", "positions_angstrom": [[3.273, 3.794, 12.152], [3.289, 4.84, 10.886], [6.43, 7.35, 9.025], [1.159, 3.825, 5.811], [6.919, 7.622, 5.827], [6.469, 1.469, 6.048], [10.259, 4.15, 9.774], [7.675, 2.958, 11.874], [10.147, 8.531, 19.878], [7.152, 2.562, 10.373], [5.219, 9.476, 17.109], [8.874, 3.632, 6.136], [10.361, 4.846, 8.312], [4.055, 10.027, 11.168], [3.841, 4.795, 5.615], [1.033, 4.197, 7.398], [7.846, 0.888, 6.726], [7.08, 1.061, 9.727], [4.71, 9.853, 9.705], [4.77, 3.497, 5.216], [8.086, 6.108, 11.416], [7.753, 0.104, 10.849], [0.403, 4.392, 12.533], [8.081, 8.376, 6.711], [1.217, 0.791, 8.048], [4.061, 6.205, 11.321], [1.856, 8.238, 7.229], [2.529, 9.81, 11.594], [0.62, 10.39, 9.253], [8.982, 2.022, 6.43], [10.392, 9.069, 8.68], [7.863, 4.565, 11.914], [5.482, 8.438, 9.749], [7.857, 7.214, 12.578], [2.26, 1.358, 6.945], [3.602, 4.779, 7.214], [3.718, 9.927, 8.438], [6.635, 1.523, 14.418], [2.317, 4.683, 5.022], [10.174, 0.765, 10.212], [0.278, 5.045, 11.053], [7.567, 8.204, 8.27], [1.594, 2.268, 5.796], [10.159, 4.002, 5.185], [4.715, 6.122, 5.293], [6.066, 3.047, 6.099], [1.799, 5.397, 10.59], [5.547, 0.703, 9.526], [0.318, 7.854, 7.704], [0.245, 6.421, 8.478], [1.716, 9.748, 10.233], [8.157, 9.908, 6.169], [1.982, 0.468, 12.566], [4.162, 3.597, 8.156], [9.02, 2.049, 12.124], [3.555, 7.132, 12.556], [7.372, 3.883, 5.575], [3.384, 2.216, 7.757], [7.768, 0.681, 8.311], [3.17, 9.232, 7.062], [5.41, 7.195, 6.303], [4.005, 4.054, 9.687], [7.126, 6.377, 10.12], [9.188, 0.547, 11.482], [5.585, 6.609, 7.818], [2.811, 0.039, 6.169], [2.448, 8.341, 12.315], [9.612, 7.793, 6.583], [8.996, 4.578, 7.459], [4.389, 8.449, 6.371], [5.712, 3.369, 7.671], [3.089, 9.717, 14.714], [4.83, 10.171, 23.339], [3.084, 1.906, 15.019], [6.303, 10.172, 21.954], [6.497, 8.256, 18.017], [3.538, 8.429, 23.711], [8.823, 6.671, 21.76], [10.407, 10.1, 17.949], [7.621, 8.421, 20.004], [1.028, 1.491, 18.414], [8.826, 3.172, 21.761], [8.388, 8.897, 15.062], [4.831, 3.172, 23.342], [7.415, 4.925, 22.246], [7.603, 3.516, 18.194], [9.018, 6.742, 19.696], [6.298, 6.673, 21.952], [0.732, 1.421, 23.762], [0.731, 8.423, 23.764], [5.87, 3.13, 19.25], [2.319, 2.912, 17.636], [8.921, 3.07, 19.71], [7.343, 1.669, 20.061], [2.296, 5.052, 20.071], [3.577, 10.173, 21.753], [5.978, 8.421, 23.767], [2.53, 8.434, 19.926], [10.083, 3.172, 23.342], [10.751, 6.385, 18.744], [2.164, 4.926, 22.24], [1.023, 7.751, 16.618], [0.659, 2.255, 14.257], [5.088, 7.839, 19.298], [2.168, 1.424, 22.239], [1.047, 6.675, 21.949], [3.121, 6.048, 17.898], [7.418, 1.422, 22.247], [10.035, 1.804, 16.813], [4.686, 1.797, 18.421], [4.142, 2.724, 16.527], [8.92, 10.078, 19.548], [6.303, 3.173, 21.955], [8.192, 4.932, 20.204], [2.167, 8.424, 22.238], [1.052, 10.174, 21.948], [0.729, 4.923, 23.765], [5.976, 4.923, 23.768], [7.915, 6.614, 18.035], [1.431, 4.799, 18.152], [10.08, 6.673, 23.342], [8.829, 10.166, 21.761], [3.722, 4.497, 15.468], [8.145, 1.223, 15.049], [10.528, 7.517, 13.848], [9.205, -0.147, 16.138], [3.575, 3.174, 21.758], [10.085, 10.17, 23.341], [8.789, 4.925, 23.715], [8.792, 1.424, 23.716], [1.634, 8.148, 14.854], [3.535, 4.928, 23.711], [7.931, 4.766, 15.729], [5.276, 4.846, 20.022], [7.416, 8.422, 22.245], [3.571, 6.682, 21.756], [1.05, 3.175, 21.949], [3.539, 1.425, 23.71], [4.828, 6.674, 23.34], [5.979, 1.422, 23.768], [1.09, 8.45, 18.438], [3.479, 7.385, 15.616], [8.789, 8.422, 23.718], [3.963, 6.258, 19.799], [9.698, 3.246, 15.379], [5.047, 9.059, 14.92], [0.559, 4.535, 16.19], [5.318, 4.251, 17.458], [4.847, 7.756, 13.236], [9.035, 8.349, 13.436], [9.572, 9.886, 12.525], [0.576, 10.05, 15.137], [3.771, -0.221, 19.365], [2.532, 6.26, 13.542], [2.108, 4.181, 13.764], [5.915, 0.158, 13.917], [1.834, 0.777, 14.349], [7.09, 5.124, 17.142], [5.795, 2.179, 15.612], [4.206, 5.99, 16.404], [10.679, 3.47, 18.92], [2.343, -0.271, 17.914], [6.739, 2.55, 13.146], [9.688, 6.25, 11.092], [2.317, 1.162, 20.033], [9.991, 1.281, 19.802], [5.912, 6.707, 16.628], [7.932, 9.823, 17.758]]}, "run_times": ["melt and quench of 2 cells with the learned potential PET-MAD, 64 runs (168 atoms): 2,137 to 4,847 s each on 4 vCPUs (AMD EPYC, Intel Xeon).", "r²SCAN relaxation, 127 runs (168 atoms): 443 to 2,405 s each on 16 vCPUs (AMD EPYC, Intel Xeon).", "HSE06 single point, 4 runs (168 atoms): 873 to 1,854 s each on 16 vCPUs (AMD EPYC, Intel Xeon)."]}